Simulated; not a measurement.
{"formula": "BaZnP2O7", "space_group": "P-1", "property": "Bader charges", "method": {"name": "r²SCAN, with Bader's analysis of the density", "program": "our DFT code", "known_error": "In our tests on over 100 crystals, our DFT code's and VASP's mean charges of an element differed by 0.01 e in the median, and by about 0.3 e at most, in perchlorates, where our DFT code's match a calculation with all the electrons."}, "notes": ["Sites are numbered by element in the order of the structure's list, and are given only where an element's atoms differ by 0.05 e or more.", "A Bader charge is not an oxidation state: in a salt it's usually smaller, and in an alloy it also counts how the atoms share the space.", "Our own script averages the atoms' charges, and gives any maximum of the density on a bond between two like atoms of a non-metal or metalloid to those atoms.", "The remaining notes are on the crystal's structure and ground state.", "The gap in r²SCAN is typically 20 to 30% too narrow, by our tests."], "structure": {"cell": {"a": 5.311, "b": 7.36, "c": 7.595, "alpha": 102.57, "beta": 92.53, "gamma": 94.12}, "sites": [["Ba", "2i", 0.2015, 0.2766, 0.4318], ["Zn", "2i", 0.2006, 0.1119, 0.8947], ["P", "2i", 0.2974, 0.7689, 0.2854], ["P", "2i", 0.2947, 0.6888, 0.8997], ["O", "2i", 0.0678, 0.8856, 0.2974], ["O", "2i", 0.1112, 0.8449, 0.9061], ["O", "2i", 0.2146, 0.522, 0.7532], ["O", "2i", 0.2702, 0.6275, 0.0899], ["O", "2i", 0.2954, 0.6519, 0.4257], ["O", "2i", 0.4315, 0.2313, 0.1034], ["O", "2i", 0.4557, 0.1088, 0.7034]], "relaxed_in": "r²SCAN", "starting_structure": "a measured one from the Crystallography Open Database"}, "values": {"mean_charges_e": {"Ba": 1.71, "Zn": 1.43, "P": 3.87, "O": -1.55}, "charges_of_unlike_sites_e": {"O1": -1.54, "O2": -1.53, "O3": -1.56, "O4": -1.61, "O5": -1.57, "O6": -1.53, "O7": -1.54}, "mean_basin_volumes_Å3": {"Ba": 23.6, "Zn": 10.1, "P": 2.8, "O": 15.0}}, "ground_state": {"method": "r²SCAN", "program": "our DFT code", "energy_above_hull_meV_per_atom": 0, "magnetic_order": "none"}, "run_times": {"this_property": ["Our DFT code, r²SCAN single point with Bader charges (22 atoms, 140 k-points): 14 s on 16 vCPUs (AMD EPYC)."]}}